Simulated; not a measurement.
{"formula": "TiPd2Cu2", "space_group": "C2/m", "property": "electric field gradients and quadrupole couplings", "method": {"name": "r²SCAN", "program": "our DFT code", "known_error": "In our tests on 74 crystals, 83 quadrupole couplings of various elements lay typically 10% from the measured ones, and within 25% four times in five, though small ones can be far off."}, "notes": ["The gradients are for atoms at rest. Vzz is the tensor's principal value of largest size. A coupling is the size of eQVzz/h, for the isotope's tabulated quadrupole moment Q (Stone, IAEA, INDC(NDS)-0833, 2021).", "The gradient at Pd is what is left of large parts that cancel. In our repeats of gradients over 0.3 × 10²¹ V/m² that passed our other checks, our DFT code's and VASP's sizes differed by over a quarter at 3 of 36 sites of Pd and 12 of 55 of Pt."], "caution": "Some of these results are doubtful; see the notes after them.", "structure": {"cell": {"a": 8.438, "b": 3.707, "c": 5.947, "beta": 132.79}, "sites": [["Ti", "2a", 0, 0, 0], ["Pd", "4i", 0.4081, 0, 0.203], ["Cu", "4i", 0.1964, 0, 0.591]], "relaxed_in": "r²SCAN", "starting_structure": "a calculated one from the Alexandria database"}, "values": {"sites": {"Ti": {"Vzz_1e21_V_per_m2": 1.92, "asymmetry": 0.02, "isotope": "49Ti", "quadrupole_coupling_size_MHz": 11.5, "highest_NQR_line_MHz": 2.45}, "Pd": {"Vzz_1e21_V_per_m2": -6.92, "asymmetry": 0.45, "isotope": "105Pd", "quadrupole_coupling_size_MHz": 110, "highest_NQR_line_MHz": 31.9}, "Cu": {"Vzz_1e21_V_per_m2": 1.56, "asymmetry": 0.75, "Vzz_axis": "at 71° to its shortest bond (to Cu)", "isotope": "63Cu", "quadrupole_coupling_size_MHz": 8.31, "highest_NQR_line_MHz": 4.53}}}, "ground_state": {"method": "r²SCAN", "program": "our DFT code", "energy_above_hull_meV_per_atom": 50, "magnetic_order": "none"}, "notes_on_the_results": {"notes": ["By Löwdin's projections, Cu's d orbitals hold 9.73 electrons, and dxy + dx²−y² − (dxz + dyz)/2 − dz² is +0.03, with z along the axis of Vzz. These counts move charge from anions to cations, so they compare only between sites with like neighbours, and to about 0.03 electron. A positive imbalance makes Vzz more positive, but uneven p orbitals, which aren't counted, often outweigh it.", "At Ti and Pd, a coarser mesh of k-points may change the gradient by up to a quarter, or by 0.04 × 10²¹ V/m² where it is small."]}, "run_times": {"this_property": ["Our DFT code, r²SCAN single point with electric field gradients, 2 runs (5 atoms): 11 s (2,808 k-points) and 31 s (6,000 k-points) on 16 vCPUs.", "Our DFT code, r²SCAN single point (5 atoms, 1,296 k-points): 53 s on 4 vCPUs (Intel Xeon).", "Together these used 15 vCPU-minutes."]}}